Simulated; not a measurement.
{"formula": "CaNpRh5P2", "space_group": "P4/mmm", "property": "magnetic ground state among collinear orders", "method": {"name": "r²SCAN", "program": "dft", "known_error": "On compounds of Ce, Yb and the actinides in our tests, it told rightly whether a magnet has a net moment or is an antiferromagnet in 29 of 41, and gave moments to 30 of 43 that have no magnetic order."}, "notes": ["The moments are spins alone, and a site's is that within a sphere whose radius is about 0.4 of its atom's shortest bond.", "A label such as Rh2 counts that element's sites, in the structure's order.", "The values with spin–orbit coupling rest on a further run, with no atom moved and the spins started along c. All the others leave it out. A small change in an actinide's spin doesn't show that the coupling matters little.", "A partly filled 5f shell has several states in r²SCAN, and a calculation can end in one that is up to 0.1 eV per atom above the lowest, with another gap and another ranking of the magnetic orders. In our tests, r²SCAN's volumes for metals with moments on uranium, plutonium or americium ran from 6% too small to 15% too large.", "The moments on neptunium are the spins alone, without the orbital moment, which opposes the spin and is usually as large or larger. The real moments on neptunium, and their order, may be quite different, and in many such metals they vanish.", "DFT can miss strong correlation in the 5f bands of neptunium, so the real states at the Fermi level may be quite different.", "r²SCAN can give a metal moments that are too large, or that the real one lacks, and can choose the wrong order."], "caution": "Some of these results are doubtful; see the notes after them.", "values": {"magnetic_order": "antiferromagnetic", "kind_of_order_is_decided_in_this_method": false, "net_moment_μB_per_formula_unit": 0.0, "site_moments_μB": {"Np": [2.91, -2.91], "Rh2": [0.04, -0.04, 0.0]}, "with_spin_orbit": {"sizes_of_spin_moments_μB": {"Np": 2.62}}, "without_it_on_the_same_k_points": {"sizes_of_spin_moments_μB": {"Np": 2.89}}, "list_of_orders_from_another_structure_or_filling": [{"order": "the ground state's order (spins opposed in half of the Np–Np pairs at 4.06 Å and all at 8.79 Å)", "energy_meV_per_magnetic_atom": -192}, {"order": "spins opposed in half of the Np–Np pairs at 4.06 Å and none at 8.79 Å", "energy_meV_per_magnetic_atom": -187}, {"order": "spins opposed in all of the Np–Np pairs at 4.06 Å and none at 8.79 Å", "energy_meV_per_magnetic_atom": -8.0}, {"order": "parallel spins", "energy_meV_per_magnetic_atom": 0}]}, "structure": {"cell": {"a": 4.059, "c": 8.795}, "sites": [["Ca", "1a", 0, 0, 0], ["Np", "1b", 0, 0, 0.5], ["Rh", "1d", 0.5, 0.5, 0.5], ["Rh", "4i", 0, 0.5, 0.2623], ["P", "2h", 0.5, 0.5, 0.1392]], "relaxed_in": "r²SCAN", "starting_structure": "a calculated one from the Alexandria database"}, "ground_state": {"method": "r²SCAN", "program": "dft", "energy_above_hull_meV_per_atom": 0}, "notes_on_the_results": {"notes": ["By their coarse meshes of k-points, the list's energies can be several meV off.", "The magnetic order is undecided, since the lowest states are too close to rank with confidence. One of them has a net moment of 2.9 μB per formula unit, and the values are for another. Spins are opposed in half of the Np–Np pairs at 4.06 Å and in all at 5.74 Å. The spins form alternating (101) layers, 3.7 Å apart.", "This is the lowest state found from seven collinear starts. The list's distances and energies, per Np, are from rougher runs with fewer k-points, on the structure to which parallel spins first relaxed. With the two compared states relaxed and with the full k-points, this state lies 1.9 meV per Np below parallel spins. The list leaves out further states, from +0.6 up.", "Parallel spins gain 187 meV per Np by a distortion that changes the crystal's symmetry, to which an opposed order led, and the comparison allows for that. Much of that gain may come from another filling of the f orbitals, and not from the atoms' moves.", "In its magnetic order, a distortion strains the crystal by up to 0.2%, which is averaged out in the structure that is given.", "The list is from before parallel spins gained 187 meV per Np, so its differences hold much of that gain, and aren't couplings of the spins."]}}